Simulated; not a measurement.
{"formula": "AgAl2", "space_group": "P3m1", "property": "plasma frequency and Fermi velocity", "method": {"name": "r²SCAN", "program": "The DFT code and BoltzTraP2 26.3.1", "known_error": "In our tests on 28 metals, its plasma frequencies missed the measured ones by 13% in the median and were mostly too high, most of all in the magnets Fe and FeSn, at 1.7 and 2.6 times the measured."}, "notes": ["BoltzTraP2 interpolated the bands from 2206 irreducible k-points. The sums over the Fermi surface are at 300 K, without spin–orbit coupling. The plasma frequency is Drude's, unscreened. All electrons are taken to have one mean free path λ, which isn't calculated. Correlations that make electrons heavier are left out."], "caution": "The crystal's structure or ground state is in some doubt; see the notes after the results.", "values": {"plasma_frequency_eV": 6.34, "rms_fermi_velocity_1e5_m_per_s": 9.55, "resistivity_times_mean_free_path_1e-16_ohm_m2": 12.4, "lowest_plasma_frequency_eV": 5.58, "highest_plasma_frequency_eV": 6.69, "resistivity_times_mean_free_path_along_best_axis_1e-16_ohm_m2": 11.3, "resistivity_times_mean_free_path_along_worst_axis_1e-16_ohm_m2": 15.5}, "structure": {"cell": {"a": 5.753, "c": 6.85}, "sites": [["Ag", "1a", 0, 0, 0], ["Ag", "3d", 0.1671, 0.8329, 0.3512], ["Al", "1b", "1/3", "2/3", 0.6817], ["Al", "1c", "2/3", "1/3", 0.3446], ["Al", "3d", 0.4992, 0.5008, 0.0151], ["Al", "3d", 0.8311, 0.1689, 0.6805]], "relaxed_in": "r²SCAN", "starting_structure": "a calculated one from the Alexandria database"}, "ground_state": {"method": "r²SCAN", "program": "dft", "energy_above_hull_meV_per_atom": 35, "magnetic_order": "none"}, "notes_on_the_results": {"notes": ["The plasma frequency is 6.69 eV in the ab plane and 5.58 along c, with a root mean square of 6.34. On their own k-mesh, these sums have 0.28 states per eV and atom at the Fermi level.", "The resistivity times λ is 11.3 × 10⁻¹⁶ Ω m² in the ab plane and 15.5 along c, with a harmonic mean of 12.4.", "The remaining notes are on the crystal's structure and ground state.", "Another structure of this formula, one from Alexandria in space group P-3m1, lies 32 meV per atom below the crystal."]}, "run_times": {"this_property": ["r²SCAN single point with band energies, 10 runs (12 atoms, 288 k-points): from 6 s (bands at 55 k-points) to 84 s (bands at 1,103 k-points) on 16 vCPUs, summing to 5.9 min.", "BoltzTraP2, band interpolation and Boltzmann transport, 5 runs (12 atoms, 7 bands): from 16 s (55 irreducible k-points) to 54 s (2,206 irreducible k-points) on 4 vCPUs (AMD EPYC), summing to 2.0 min.", "Together these used 1.7 vCPU-hours."]}}